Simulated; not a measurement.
{"formula": "SrIr2Ga2B", "space_group": "P4/mmm", "property": "orbital make-up of the electronic states", "method": {"name": "r²SCAN, with Löwdin's projections of the states", "program": "our DFT code", "known_error": "In our tests on 61 crystals, our DFT code and VASP agreed within 0.05 eV on a centre and 1 point on a share nine times in ten, but another choice of orbitals often changes a share by 10 to 60% of itself, and typically moves a centre by 0.1 eV, or by 0.3 for an early metal's d and 0.7 for a metal's p."}, "notes": ["Our DFT code projects the states on free atoms' orbitals, made orthogonal by Löwdin's method, and our own script averages over energy, so counts and shares are approximate.", "A shell's centre is the mean energy of the middle 80% of its filled states, over all its element's atoms, and its marks are the means around their 10% and 90% points. Its count includes its share of the bonds, so a formally empty shell has one too.", "Energies are from the Fermi level, and states are counted down to −12 eV, or −17 for Ga 4s, Ga 4p and B 2p. A shell may have gaps between its marks, so its centre is a mean and needn't be a level. Weight in a distant band can pull a mark far out, and the centre too.", "Densities of states are of both spins, and are converged to about 5%, except beside narrow peaks and in dips. Those at the Fermi level are averaged over about 0.1 eV, so beside a steep edge they take in its tail.", "The rest of the states lies in shells that aren't named, such as most elements' outer s, or in no orbital, as between the atoms. Most metals' empty p shells aren't projected on, so their neighbours' counts and shares take in part of that weight.", "The empty d shell of Sr is projected on for the shares, and not for the counts.", "The d shell of Sr is wide enough to take in part of the neighbours' states, so its weight at the Fermi level can be too high.", "These states are calculated without spin–orbit coupling, which would split Ir 5d."], "values": {"filled_shells": {"Ir 5d": {"electrons_per_atom": 7.9, "centre_eV": -4.23, "lower_mark_eV": -7.2, "upper_mark_eV": -2.1}, "Ga 4s": {"electrons_per_atom": 1.2, "centre_eV": -7.56, "lower_mark_eV": -9.5, "upper_mark_eV": -3.1}, "Ga 4p": {"electrons_per_atom": 2.4, "centre_eV": -3.73, "lower_mark_eV": -7.8, "upper_mark_eV": -1.0}, "B 2p": {"electrons_per_atom": 2.4, "centre_eV": -5.5, "lower_mark_eV": -8.5, "upper_mark_eV": -2.7}}, "states_at_the_fermi_level_per_eV_per_atom": 0.48, "mean_states_per_eV_per_atom_in_ranges_from_the_fermi_level": {"−1.5 to 0 eV": 0.21, "−0.3 to 0 eV": 0.26, "0 to 0.3 eV": 0.96, "0 to 1.5 eV": 0.55}, "shares_at_the_fermi_level_percent": {"Ir 5d": 51, "Ga 4p": 20, "Sr 4d": 15, "B 2p": 5, "Ga 4s": 2, "the rest": 7}, "states_at_the_fermi_level_per_eV_per_atom_of_its_element": {"Sr 4d": 0.42, "Ir 5d": 0.73, "Ga 4s": 0.035, "Ga 4p": 0.29, "B 2p": 0.13}}, "structure": {"cell": {"a": 4.16, "c": 5.85}, "sites": [["Sr", "1a", 0, 0, 0], ["Ir", "2e", 0, 0.5, 0.5], ["Ga", "2h", 0.5, 0.5, 0.2257], ["B", "1b", 0, 0, 0.5]], "relaxed_in": "r²SCAN", "starting_structure": "a calculated one from the Alexandria database"}, "ground_state": {"method": "r²SCAN", "program": "our DFT code", "energy_above_hull_meV_per_atom": 81, "magnetic_order": "none"}, "notes_on_the_results": {"notes": ["Within 1.5 eV of the Fermi level the density of states, per eV and atom and averaged over about 0.1 eV, is highest (1.07) at +0.15 eV. It stays above half of that from +0.03 to +0.68 eV. Within 1.5 eV of the Fermi level it is lowest (0.092) at −0.70 eV."]}, "run_times": {"this_property": ["Our DFT code, r²SCAN single point with density of states, 2 runs (6 atoms, 486 k-points, 2,816-point k-mesh for the density of states): 37 to 39 s each on 4 vCPUs (AMD EPYC).", "Of these, the runs added for the analysis of the shells (methods run: r²SCAN) used 2.6 vCPU-minutes.", "Of these, the runs added for the analysis of the Fermi level (methods run: r²SCAN) used 2.5 vCPU-minutes.", "A calculation may also rest on runs that weren't added for it."]}}